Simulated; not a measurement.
{"formula": "MnH2P2O7", "space_group": "C2/c", "property": "altermagnetism and spin splitting", "method": {"name": "r²SCAN+U (U = 1.7 eV on Mn)", "program": "dft", "known_error": "Its classing of a given order agreed with a second analysis for all 137 antiferromagnets in our tests, so it is as sure as the calculated order and structure."}, "notes": ["The remaining notes are on the crystal's structure and ground state.", "In our tests on oxides of divalent Mn or Ni, the gap in r²SCAN with a U was mostly too narrow, by up to 1.8 eV.", "r²SCAN+U can choose the wrong magnetic order, or give one to a crystal that really has none."], "caution": "Some of these results are doubtful; see the notes after them.", "values": {"is_altermagnet": false, "largest_spin_moment_within_a_sphere_μB": 4.21, "best_other_order_less_best_altermagnet_meV_per_magnetic_atom": -0.3}, "structure": {"cell": {"a": 7.107, "b": 7.893, "c": 9.412, "beta": 101.03}, "sites": [["Mn", "4a", 0, 0, 0], ["H", "8f", 0.2016, 0.2947, 0.1417], ["P", "8f", 0.1686, 0.3774, 0.687], ["O", "4e", 0, 0.5303, 0.25], ["O", "8f", 0.0935, 0.2246, 0.6033], ["O", "8f", 0.1807, 0.1745, 0.1725], ["O", "8f", 0.2439, 0.0158, 0.8889]], "relaxed_in": "r²SCAN+U (U = 1.7 eV on Mn)", "starting_structure": "a calculated one from the Materials Project"}, "ground_state": {"method": "r²SCAN+U", "program": "dft", "energy_above_hull_meV_per_atom": 0, "magnetic_order": "antiferromagnetic"}, "notes_on_the_results": {"notes": ["In the calculated order, spins are parallel out to 4.71 Å, and opposed in all of the Mn–Mn pairs at 5.31 Å and in all at 6.63 Å. The real crystal's pattern can be another.", "It isn't an altermagnet, since a translation takes one spin's atoms to the other's, which makes the two spins' bands the same at every k-point. Of the orders that were searched, the best altermagnet lies within 0.5 meV per Mn of it, which is too close to rank. That compares the best order of each sort on the structure and k-points of the search's rougher runs, and so leaves out what each gains by relaxing."]}}